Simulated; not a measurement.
{"formula": "SrNi(CO3)2", "space_group": "R-3", "property": "band gap and magnetic moments under pressure", "method": {"name": "r²SCAN+U (U = 2.4 eV on Ni), from cells of slightly less and more volume with the shape and atoms relaxed, at 0 K", "program": "dft", "known_error": "In our tests of r²SCAN on nine mostly stiff crystals without moments, the gap's dE/d ln V was on average 1.0 eV from the measured one and its dE/dP 7 meV per GPa, though a soft crystal's error per GPa can be many times that, and those tests say nothing of a magnet's slopes."}, "notes": ["The remaining notes are on the crystal's structure and ground state.", "In our tests on oxides of divalent Mn or Ni, the gap in r²SCAN with a U was mostly too narrow, by up to 1.8 eV.", "r²SCAN+U can choose the wrong magnetic order, or give one to a crystal that really has none."], "caution": "The crystal's structure or ground state is in some doubt; see the notes after the results.", "values": {"gap_slope_with_pressure_meV_per_GPa": 23.7, "gap_slope_with_log_volume_eV": -2.2, "least_direct_gap_slope_with_log_volume_eV": -2.26, "log_moment_slope_with_log_volume": 0.0, "hydrostatic_bulk_modulus_GPa": 93.2}, "structure": {"cell": {"a": 4.88, "c": 16.553}, "sites": [["Sr", "3a", 0, 0, 0], ["Ni", "3b", 0, 0, 0.5], ["C", "6c", 0, 0, 0.2377], ["O", "18f", 0.0497, 0.2848, 0.2398]], "relaxed_in": "r²SCAN+U (U = 2.4 eV on Ni)", "starting_structure": "a calculated one from the Alexandria database"}, "ground_state": {"method": "r²SCAN+U", "program": "dft", "energy_above_hull_meV_per_atom": 27, "band_gap_eV": 4.06, "magnetic_order": "antiferromagnetic", "kind_of_order_is_decided_in_this_method": false}, "notes_on_the_results": {"notes": ["With 2% less and more volume (steps of 0.02 in ln V), and the shape and atoms relaxed, in the same magnetic order, the pressure changes by +1.94 and −1.79 GPa, which is a bulk modulus of 93.2 GPa. Each 1% of volume changes a by 0.17% and c by 0.67%.", "The r²SCAN+U gap changes by +41 meV when squeezed and by −47 meV when stretched, so dE/d ln V is −2.20 eV and dE/dP is 23.7 meV per GPa.", "The least direct gap changes by +42 meV when squeezed and by −49 meV when stretched, so its dE/d ln V is −2.26 eV and its dE/dP is 24.3 meV per GPa.", "The integral of the spin density's size, which is 0.20 μB per atom, changes by −0.01% when squeezed and by 0.00% when stretched, so d ln m/d ln V is 0.00.", "The remaining notes are on the crystal's structure and ground state.", "The magnetic order is undecided, since the lowest states are too close to rank with confidence.", "The gap depends on the order: in r²SCAN+U and on the same k-points, another state, with a net moment of 2.0 μB per formula unit, has a gap that is 0.16 eV narrower."]}, "run_times": {"this_property": ["r²SCAN+U relaxation in a fixed cell, 11 runs (20 atoms, 168 k-points, spin-polarised): from 31 s (3 steps) to 55 s (5 steps) on 16 vCPUs (AMD EPYC), summing to 7.8 min.", "r²SCAN+U single point with band energies, 3 runs (20 atoms, 168 k-points, bands at 95 k-points, spin-polarised): 28 to 32 s each on 16 vCPUs (AMD EPYC), summing to 88 s.", "Together these used 2.5 vCPU-hours."]}}